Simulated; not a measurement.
{"series": "Core levels after a step on β-Si₃N₄(0001) with 6.0 NH₂ and 6.0 NH per nm²: a precursor of Si binds at N–H and loses OMe as MeOH", "what_changes": "the rest of the precursor", "about": "These values are gathered from the members' own records, and the series may have further members that aren't given here. A pair of members is compared in the methods that have both. The methods disagree on it if two put it in opposite orders, each by more than any stated margin, and it's otherwise too close to tell if one is within that margin. Signs are counted likewise. A percentage is null where the mean size is within the margin. Agreement between methods doesn't show that they're right.", "quantities": [{"quantity": "Si 2p3/2 binding energy from the clean face's vacuum level, in eV", "methods_and_checks": ["Plane-wave PAW DFT in VASP 6.6.1, as the difference of total energies with and without a core hole, corrected on a surface for the hole's periodic images. Each functional takes the same structure, which r²SCAN+rVV10 in our DFT code relaxed, mostly from a learned potential's proposal. Each element's binding energies are tied to one measured line, so the functionals' agreement on their size shows little, and it's their changes between members that test them. The runs have a frozen core, and on our test molecules r²SCAN's 2p shifts of Al, Si, P and S were on average 6 to 7% larger than all-electron PySCF's, by up to 0.6 eV, and some metals' were off by as large a share or more. A small shift whose initial- and final-state parts nearly cancel can be off by a larger one. A member with unlike atoms of an element gives the sort that its note names. Unless the quantity names an element, that atom can be of another element from one member to the next, as the one that binds comes first. Outside metals each face has its own zero, its vacuum level, so a change of binding energy between faces includes that of their potentials, and spectra wouldn't show it as it stands. Members can differ in their site and coverage, and their own records have the known errors."], "members": [{"member": "Si(nPr)(OMe)₃", "note": "2p3/2 of Si in C5H13O2Si, bonded to 2 O and C, and to N of the surface; its sort is unchecked against measurements", "r²SCAN": 105.59, "HSE06": 105.61, "PBEsol": 105.47}, {"member": "SiPh(OMe)₃", "note": "2p3/2 of Si in C8H11O2Si, bonded to 2 O and C, and to N of the surface; its sort is unchecked against measurements", "r²SCAN": 105.68, "HSE06": 105.72, "PBEsol": 105.55}], "agreement": {"margin": 0.1, "all methods": {"on_each_member's_sign": {"agree": 2, "disagree": 0}, "on_each_pair's_order": {"agree": 0, "disagree": 0, "too_close_to_tell": 1}}, "HSE06 against r²SCAN": {"on_each_member's_sign": {"agree": 2, "disagree": 0}, "on_each_pair's_order": {"agree": 0, "disagree": 0, "too_close_to_tell": 1}, "mean_difference": 0.03, "mean_absolute_difference_as_percent_of_the_mean_size": 0.0, "mean_absolute_difference_in_changes_between_members_as_percent_of_their_mean_size": null}, "PBEsol against r²SCAN": {"on_each_member's_sign": {"agree": 2, "disagree": 0}, "on_each_pair's_order": {"agree": 0, "disagree": 0, "too_close_to_tell": 1}, "mean_difference": -0.125, "mean_absolute_difference_as_percent_of_the_mean_size": 0.1, "mean_absolute_difference_in_changes_between_members_as_percent_of_their_mean_size": null}}}, {"quantity": "O 1s binding energy from the clean face's vacuum level, in eV", "methods_and_checks": ["Plane-wave PAW DFT in VASP 6.6.1, as the difference of total energies with and without a core hole, corrected on a surface for the hole's periodic images. Each functional takes the same structure, which r²SCAN+rVV10 in our DFT code relaxed, mostly from a learned potential's proposal. Each element's binding energies are tied to one measured line, so the functionals' agreement on their size shows little, and it's their changes between members that test them. The runs have a frozen core, and on our test molecules r²SCAN's 2p shifts of Al, Si, P and S were on average 6 to 7% larger than all-electron PySCF's, by up to 0.6 eV, and some metals' were off by as large a share or more. A small shift whose initial- and final-state parts nearly cancel can be off by a larger one. A member with unlike atoms of an element gives the sort that its note names. Unless the quantity names an element, that atom can be of another element from one member to the next, as the one that binds comes first. Outside metals each face has its own zero, its vacuum level, so a change of binding energy between faces includes that of their potentials, and spectra wouldn't show it as it stands. Members can differ in their site and coverage, and their own records have the known errors."], "members": [{"member": "Si(nPr)(OMe)₃", "note": "1s of O in C5H13O2Si, bonded to C and Si; its sort is unchecked against measurements", "r²SCAN": 536.37, "HSE06": 536.33, "PBEsol": 536.43}, {"member": "SiPh(OMe)₃", "note": "1s of O in C8H11O2Si, bonded to C and Si; its sort is unchecked against measurements", "r²SCAN": 536.45, "HSE06": 536.42, "PBEsol": 536.51}], "agreement": {"margin": 0.1, "all methods": {"on_each_member's_sign": {"agree": 2, "disagree": 0}, "on_each_pair's_order": {"agree": 0, "disagree": 0, "too_close_to_tell": 1}}, "HSE06 against r²SCAN": {"on_each_member's_sign": {"agree": 2, "disagree": 0}, "on_each_pair's_order": {"agree": 0, "disagree": 0, "too_close_to_tell": 1}, "mean_difference": -0.035, "mean_absolute_difference_as_percent_of_the_mean_size": 0.0, "mean_absolute_difference_in_changes_between_members_as_percent_of_their_mean_size": null}, "PBEsol against r²SCAN": {"on_each_member's_sign": {"agree": 2, "disagree": 0}, "on_each_pair's_order": {"agree": 0, "disagree": 0, "too_close_to_tell": 1}, "mean_difference": 0.06, "mean_absolute_difference_as_percent_of_the_mean_size": 0.0, "mean_absolute_difference_in_changes_between_members_as_percent_of_their_mean_size": null}}}, {"quantity": "C 1s binding energy from the clean face's vacuum level, in eV", "methods_and_checks": ["Plane-wave PAW DFT in VASP 6.6.1, as the difference of total energies with and without a core hole, corrected on a surface for the hole's periodic images. Each functional takes the same structure, which r²SCAN+rVV10 in our DFT code relaxed, mostly from a learned potential's proposal. Each element's binding energies are tied to one measured line, so the functionals' agreement on their size shows little, and it's their changes between members that test them. The runs have a frozen core, and on our test molecules r²SCAN's 2p shifts of Al, Si, P and S were on average 6 to 7% larger than all-electron PySCF's, by up to 0.6 eV, and some metals' were off by as large a share or more. A small shift whose initial- and final-state parts nearly cancel can be off by a larger one. A member with unlike atoms of an element gives the sort that its note names. Unless the quantity names an element, that atom can be of another element from one member to the next, as the one that binds comes first. Outside metals each face has its own zero, its vacuum level, so a change of binding energy between faces includes that of their potentials, and spectra wouldn't show it as it stands. Members can differ in their site and coverage, and their own records have the known errors."], "members": [{"member": "Si(nPr)(OMe)₃", "note": "1s of C in C5H13O2Si, bonded to 3 H and O; the mean of 1 at 290.63 and 1 at 291.19 in r²SCAN; its sort is unchecked against measurements", "r²SCAN": 290.91, "HSE06": 290.92, "PBEsol": 290.81}, {"member": "SiPh(OMe)₃", "note": "1s of C in C8H11O2Si, bonded to 3 H and O; its sort is unchecked against measurements", "r²SCAN": 290.69, "HSE06": 290.71, "PBEsol": 290.59}], "agreement": {"margin": 0.1, "all methods": {"on_each_member's_sign": {"agree": 2, "disagree": 0}, "on_each_pair's_order": {"agree": 1, "disagree": 0}}, "HSE06 against r²SCAN": {"on_each_member's_sign": {"agree": 2, "disagree": 0}, "on_each_pair's_order": {"agree": 1, "disagree": 0}, "mean_difference": 0.015, "mean_absolute_difference_as_percent_of_the_mean_size": 0.0, "mean_absolute_difference_in_changes_between_members_as_percent_of_their_mean_size": 4.5}, "PBEsol against r²SCAN": {"on_each_member's_sign": {"agree": 2, "disagree": 0}, "on_each_pair's_order": {"agree": 1, "disagree": 0}, "mean_difference": -0.1, "mean_absolute_difference_as_percent_of_the_mean_size": 0.0, "mean_absolute_difference_in_changes_between_members_as_percent_of_their_mean_size": 0.0}}}, {"quantity": "shift from the substrate's own line, of a surface atom that the species has changed, in eV", "methods_and_checks": ["Plane-wave PAW DFT in VASP 6.6.1, as the difference of total energies with and without a core hole, corrected on a surface for the hole's periodic images. Each functional takes the same structure, which r²SCAN+rVV10 in our DFT code relaxed, mostly from a learned potential's proposal. Each element's binding energies are tied to one measured line, so the functionals' agreement on their size shows little, and it's their changes between members that test them. The runs have a frozen core, and on our test molecules r²SCAN's 2p shifts of Al, Si, P and S were on average 6 to 7% larger than all-electron PySCF's, by up to 0.6 eV, and some metals' were off by as large a share or more. A small shift whose initial- and final-state parts nearly cancel can be off by a larger one. A member with unlike atoms of an element gives the sort that its note names. Unless the quantity names an element, that atom can be of another element from one member to the next, as the one that binds comes first. Outside metals each face has its own zero, its vacuum level, so a change of binding energy between faces includes that of their potentials, and spectra wouldn't show it as it stands. Members can differ in their site and coverage, and their own records have the known errors."], "members": [{"member": "Si(nPr)(OMe)₃", "note": "1s of surface N bonded to H and Si, and to Si of the species; its sort is unchecked against measurements", "r²SCAN": 0.97, "HSE06": 0.95, "PBEsol": 0.91}, {"member": "SiPh(OMe)₃", "note": "1s of surface N bonded to H and Si, and to Si of the species; its sort is unchecked against measurements", "r²SCAN": 0.95, "HSE06": 0.96, "PBEsol": 0.9}], "agreement": {"margin": 0.1, "all methods": {"on_each_member's_sign": {"agree": 2, "disagree": 0}, "on_each_pair's_order": {"agree": 0, "disagree": 0, "too_close_to_tell": 1}}, "HSE06 against r²SCAN": {"on_each_member's_sign": {"agree": 2, "disagree": 0}, "on_each_pair's_order": {"agree": 0, "disagree": 0, "too_close_to_tell": 1}, "mean_difference": -0.005, "mean_absolute_difference_as_percent_of_the_mean_size": 1.6, "mean_absolute_difference_in_changes_between_members_as_percent_of_their_mean_size": null}, "PBEsol against r²SCAN": {"on_each_member's_sign": {"agree": 2, "disagree": 0}, "on_each_pair's_order": {"agree": 0, "disagree": 0, "too_close_to_tell": 1}, "mean_difference": -0.055, "mean_absolute_difference_as_percent_of_the_mean_size": 5.7, "mean_absolute_difference_in_changes_between_members_as_percent_of_their_mean_size": null}}}]}